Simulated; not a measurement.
{"formula": "MgTi2O2(PO4)2", "space_group": "P2_1/c", "property": "point defect", "of": {"defect": "V on Mg's site"}, "method": {"name": "HSE06 supercell at one k-point, with the atoms held where r²SCAN left them after a search in PBEsol, and corrected for its size", "program": "VASP 6.6.1, with our DFT code for the band gap and the permittivities, and pydefect 0.10.1 for the correction", "known_error": "Twelve levels of V to Ni in five semiconductors, none an oxide or halide, lay 0.2 eV too near the valence band on average and up to 0.75."}, "notes": ["Charges from +3 to −1 were calculated, in a supercell of 90 atoms whose images lie 10.4 Å apart. There, at one mean-value k-point, away from Γ, VASP relaxed 26 defect structures with PBEsol, and then, with r²SCAN, the best at each charge that the defect held. A relaxation stops, often at its first step in the second functional, once it is predicted to gain under 4 meV more in the first or 8 meV in the second, and that gain is counted. One that runs out of steps may have up to 50 meV left. The size correction (after Kumagai and Oba) uses a static permittivity of 8.9 to 14.2 by axis.", "VASP then ran HSE06 on five of the defect's structures and on the perfect cell, with the atoms held. Those are the states that were stable in r²SCAN or might become so, with any other spin that lay lowest in PBEsol but that neither of the two could hold, and the hybrid hasn't tested any other charge. The valence-band top is the perfect cell's highest level, moved by r²SCAN's step from its k-point to the true top, and the gap of 5.1 eV is HSE06's by our DFT code.", "Only the nearest neighbours are listed, so longer bonds may be left out.", "The remaining notes are on the crystal's structure and ground state.", "In a wide-gap oxide of Ti, V, Nb, Ta, Mo or W, the gap in r²SCAN is typically 0 to 15% below the measured edge of absorption, by our tests."], "caution": "Some of these results are doubtful; see the notes after them.", "values": {"host_band_gap_eV": 5.07, "stable_charges": [3, 2, 1, 0], "further_charges_may_be_stable": true, "transition_levels": [{"charges": "+3/+2", "above_valence_band_eV": 0.42, "below_conduction_band_eV": 4.64}, {"charges": "+2/+1", "above_valence_band_eV": 1.88, "below_conduction_band_eV": 3.19}, {"charges": "+1/0", "above_valence_band_eV": 3.64, "below_conduction_band_eV": 1.42}]}, "structure": {"cell": {"a": 7.36, "b": 7.404, "c": 7.323, "beta": 119.47}, "sites": [["Mg", "2a", 0, 0, 0], ["Ti", "4e", 0.2665, 0.2225, 0.793], ["P", "4e", 0.2444, 0.6216, 0.9947], ["O", "4e", 0.0593, 0.7481, 0.4134], ["O", "4e", 0.2139, 0.0034, 0.3136], ["O", "4e", 0.2313, 0.1607, 1.0015], ["O", "4e", 0.2592, 0.5083, 0.1768], ["O", "4e", 0.443, 0.7336, 0.0716]], "relaxed_in": "r²SCAN", "starting_structure": "a calculated one from the Materials Project"}, "ground_state": {"method": "r²SCAN", "program": "our DFT code", "energy_above_hull_meV_per_atom": 0, "magnetic_order": "none"}, "notes_on_the_results": {"notes": ["As the Fermi level rises through the gap, the defect's charge goes from +3 to +2, then +1, then 0. (+3/+2) lies 0.42 eV above the valence-band top and 4.64 eV below the conduction-band bottom. (+2/+1) lies 1.88 eV above the valence-band top and 3.19 eV below the conduction-band bottom. (+1/0) lies 3.64 eV above the valence-band top and 1.42 eV below the conduction-band bottom. No negative state was found to be stable in the gap.", "Counting from the valence-band top, the study from r²SCAN's energies, in the same gap, has (+3/+2) at 1.05 eV; (+2/+1) at 2.30 eV; (+1/0) at 3.54 eV.", "At a charge of +3, it has 6 O at 1.78 to 1.99 Å, where Mg had 6 O at 2.06 Å. At a charge of +2, with one unpaired electron and 88% of the atoms' spin on one V, it has 6 O at 1.82 to 2.03 Å, where Mg had 6 O at 2.06 Å. At a charge of +1, with two unpaired electrons and 95% of the atoms' spin on one V, it has 6 O at 1.96 to 2.05 Å, where Mg had 6 O at 2.06 Å. At a charge of 0, with three unpaired electrons and 86% of the atoms' spin on one V, it has 6 O at 2.01 to 2.08 Å, where Mg had 6 O at 2.06 Å.", "At a charge of −1 the run of a structure that isn't among the stable ones in r²SCAN didn't finish soundly, and is left out.", "At a charge of +3, HSE06 leaves a force of 1.2 eV/Å, net of any in the perfect cell, on an atom, so that state might gain up to some tenths of an eV by relaxing.", "Where V has a partly filled d or f shell, its levels are less sure, since its structures and spins come from semilocal functionals, and a hybrid too can misplace such a shell. At a charge of −1 a state with four unpaired electrons lay lowest in PBEsol, but had some of its charge in a band. So the one that was kept, with no unpaired electrons, may be an excited state, and that charge more stable than it seems.", "In the study in r²SCAN, the last hole at a charge of +3 is bound hardly more deeply, if at all, than one that traps itself in the perfect crystal, which gains 0.94 eV with its self-interaction avoided. So it may belong or pass to the host, and that charge may not be stable. In such a compound of Ti, HSE06's gap may be too wide as well as too narrow, and the levels' depths err with it."]}, "run_times": {"this_property": ["Our DFT code, r²SCAN single point (30 atoms, 36 k-points): 15 s on 4 vCPUs (AMD EPYC).", "Our DFT code, HSE06 single point with band energies (30 atoms, 20 k-points, bands at 3 k-points): 1.8 min on 16 vCPUs (AMD EPYC).", "Our DFT code, r²SCAN single point with band energies (30 atoms, 64 k-points, bands at 4 k-points): 7 s on 16 vCPUs (AMD EPYC).", "Our DFT code, r²SCAN DFPT Γ-point phonons, permittivity and Born charges with their ground state (30 atoms, 36 k-points, further k-points of its own for the field's response): 82 s on 16 vCPUs (AMD EPYC).", "pydefect, finite-size charge corrections, 30 runs: 2 to 3 s each on 4 vCPUs (AMD EPYC), summing to 66 s.", "Its runs, timed or not, include those on the perfect crystal, and the semilocal search for the defect's structures."]}}